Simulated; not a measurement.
{"film": "amorphous Y₂Si₂O₇", "guest": "Sr", "charge": "+2", "method": "Plane-wave PAW DFT in our DFT code, at Γ, in fixed periodic cells with one added atom of the guest. Many starts were proposed by a learned potential, and r²SCAN found every structure here, with a cutoff of 330 eV, coarse grids and a held total spin. Energies are single points at those structures, with a free spin and the program's search for lower electronic states, in r²SCAN, r²SCAN+rVV10 and PBEsol at 570 eV, and in HSE06 and DD-PBE0 at 510 eV. (The cutoffs are smooth, and the program's warnings quote their upper ends, 10% higher.) Another method may prefer another site, spin or path than r²SCAN's. DD-PBE0 is PBE0 with 1/ε∞ of exact exchange, here 0.32. A full shell with a wide gap was tested for a magnetic state only in r²SCAN. There is no spin–orbit coupling, and no thermal or zero-point term. A cell's highest filled and lowest empty Kohn–Sham levels are given where they lie at the guest, shifted for its images, which can put them outside the gap.", "cells": "The film is modelled by 5 periodic cells, with no surface, which were chosen from 8 for a low energy and a wide gap. They were quenched from the melt, with springs to keep hot anions from pairing: 5 by the learned potential NEP89, under 1 GPa, at a median of about 9 K/ps. The learned potential PET-MAD-S 1.6 then annealed each briefly and kept whichever of 210 or more local disturbances lowered it, and r²SCAN+rVV10 relaxed it to zero stress. This record uses 2 of them.", "check_against_measurements": "This film and charge haven't been checked. In the method's main check, which it missed, singly charged ions' barriers in SiO₂ and As₂Se₃ were about a quarter too low. Six looser comparisons were from 56% too low to 31% too high, and four disputed or doubtful measurements were missed by factors of 2 to 9.", "known_errors": "Cells' barriers scatter by a median 21% of their mean. A missed chain leaves a barrier too high, and a missed site too low. Searched twice as hard from another seed, 11 barriers under 2.8 eV moved by a mean of 7% (37% at worst). Higher ones are usually too high: 11 moved by a mean of 12% (39% at worst), mostly downwards. The RPA, at r²SCAN's structures, differed from 113 full shells' barriers by a mean of 4%, and VASP's r²SCAN from 14 barriers by 1%. In cells four times as large, 9 barriers at charge +1 moved by a mean of 1.4%, and 3 other saddles weren't found again. Real films have rarer and deeper traps, and other defects, than a few small cells do.", "film_alone": {"atoms_in_a_cell": {"O": 70, "Si": 20, "Y": 20}, "density_g_per_cm3": 4.04, "r²SCAN_permittivity_at_Γ_as_a_median_of_three_cells": {"static": 10.99, "optical": 3.09}, "gap_at_Γ_eV": {"r²SCAN": 4.9, "r²SCAN+rVV10": 4.79, "PBEsol": 4.26, "HSE06": 6.02, "DD-PBE0": 7.46}}, "definitions": "A cell's barrier is the highest top on the lowest chain of hops found that takes the guest from its lowest site to a site at least 10 Å away, and counts from the lowest site. The search, in r²SCAN, pulled the guest from the low sites in many directions, ran elastic bands between some of them, converged the saddles that mattered, and relaxed to both sides of each. The other methods were run only at the first site and r²SCAN's one or two highest tops, so they can miss their own highest. It's that atom's own barrier, with no field and no other defect. The charge is the whole cell's, and the barrier has no correction for its images. The film's strain energy is that of its atoms as they stand, with the guest taken away, over the untouched film. Its lasting change compares the last site with the first, each emptied and relaxed. Two of the film's atoms count as bonded up to 0.33 Å over their covalent radii's sum, unless both are Si, Ge, B or P and they share two or more N, O or C neighbours. A bond is listed as broken or made only if their distance also changes by over 0.5 Å, and a metal's contacts with metals, Si or Ge aren't listed.", "this_charge's_mean_energy_over_the_stablest_at_mid-gap_eV": {"r²SCAN": 0.0, "HSE06": 0.0}, "mean_barrier_eV": {"r²SCAN": 3.95, "r²SCAN+rVV10": 3.94, "PBEsol": 3.62, "HSE06": 3.95, "DD-PBE0": 3.98}, "methods_spread_percent_of_r²SCAN's": 9, "methods_agree_on_the_cells'_order": true, "rates": {"about": "log₁₀ of the rate a second of such a move, from each method's mean barrier, with an assumed prefactor of 10¹³ a second, no field, and the film and the charge unchanged. An error of 0.2 eV is 1.5 powers of ten at 400 °C.", "100 °C": {"r²SCAN": -40.3, "r²SCAN+rVV10": -40.2, "PBEsol": -35.9, "HSE06": -40.3, "DD-PBE0": -40.8, "r²SCAN's_slowest_and_fastest_cells": [-42.3, -38.4]}, "400 °C": {"r²SCAN": -16.6, "r²SCAN+rVV10": -16.5, "PBEsol": -14.1, "HSE06": -16.6, "DD-PBE0": -16.8, "r²SCAN's_slowest_and_fastest_cells": [-17.7, -15.5]}}, "by_cell": {"cell 1": {"search": "9 paths that a learned potential proposed, 505 pulls (6 of them drawing together atoms of the film that had lost a bond) and 13 bands met 174 sites and 70 converged saddles, in 22,800 force calls, of which the last 7,247 gained little or nothing.", "barrier_eV": {"r²SCAN": 4.1, "r²SCAN+rVV10": 4.1, "PBEsol": 3.66, "HSE06": 4.07, "DD-PBE0": 4.06}, "r²SCAN": {"lowest_site": {"film's_bonds_changed": {"broken": {"Y–O": 24, "Si–O": 1}, "made": {"Y–O": 24, "Si–O": 1}}, "neighbours_Å": "O 2.55, O 2.55, O 2.59, O 2.62, O 2.72, O 2.89, O 3.17, O 3.21", "guest's_Bader_charge_e": 1.67, "cell's_moment_μB": 0, "highest_filled_level": {"over_the_film's_valence_edge_eV": -0.41, "share_on_the_guest": 0.01}, "film's_strain_energy_eV": 1.71}, "highest_top": {"distance_from_the_lowest_site_Å": 4.6, "film's_bonds_changed_since_then": {"broken": {"Y–O": 5}, "made": {"Y–O": 6}}, "neighbours_Å": "O 2.33, O 2.46, O 2.52, O 2.62, O 2.85, O 2.91, Y 2.97, O 3.01", "guest's_Bader_charge_e": 1.63, "cell's_moment_μB": 0, "film's_strain_energy_eV": 3.77}, "hops": [{"top_eV": 4.08, "next_site_eV": 3.34, "neighbours_there_Å": "O 2.42, O 2.44, O 2.46, O 2.51, O 2.52, O 2.52, O 2.54", "guest_moves_Å": 3.7, "film's_largest_move_Å": 1.4}, {"top_eV": 4.1, "neighbours_at_the_top_Å": "O 2.33, O 2.46, O 2.52, O 2.62, O 2.85, O 2.91, Y 2.97, O 3.01", "next_site_eV": 1.15, "neighbours_there_Å": "O 2.35, O 2.44, O 2.58, O 2.65, O 2.65, O 2.79, O 3.19", "guest_moves_Å": 3.3, "film's_largest_move_Å": 2.0}, {"top_eV": 2.6, "neighbours_at_the_top_Å": "O 2.25, O 2.48, O 2.50, O 2.71, O 2.79", "next_site_eV": 0.0, "neighbours_there_Å": "O 2.55, O 2.55, O 2.59, O 2.62, O 2.72, O 2.89, O 3.17, O 3.21", "guest_moves_Å": 5.8, "film's_largest_move_Å": 1.4, "lesser_sites_passed": 2}], "film's_bonds_changed_at_the_end": "none", "lasting_change_in_the_film_eV": 0.0}}, "cell 2": {"search": "6 paths that a learned potential proposed, 286 pulls (4 of them drawing together atoms of the film that had lost a bond) and 8 bands met 98 sites and 30 converged saddles, in 11,026 force calls, of which the last 7,374 gained little or nothing.", "barrier_eV": {"r²SCAN": 3.8, "r²SCAN+rVV10": 3.79, "PBEsol": 3.59, "HSE06": 3.84, "DD-PBE0": 3.9}, "r²SCAN": {"lowest_site": {"film's_bonds_changed": {"broken": {"Y–O": 11, "Si–O": 2}, "made": {"Y–O": 12, "Si–O": 2}}, "neighbours_Å": "O 2.45, O 2.49, O 2.52, O 2.55, O 2.56, O 2.71, O 2.84, O 2.84", "guest's_Bader_charge_e": 1.65, "cell's_moment_μB": 0, "film's_strain_energy_eV": 1.3}, "highest_top": {"distance_from_the_lowest_site_Å": 6.0, "film's_bonds_changed_since_then": {"broken": {"Y–O": 7}, "made": {"Y–O": 6}}, "neighbours_Å": "O 2.30, O 2.31, O 2.42, O 2.42, O 2.60, O 3.18", "guest's_Bader_charge_e": 1.59, "cell's_moment_μB": 0, "film's_strain_energy_eV": 3.47, "atoms_within_3.6_Å_of_the_guest_xyz": "O -0.13 1.93 1.24; O 2.11 -0.93 -0.12; O -0.05 -2.20 -1.00; O -2.31 0.62 0.39; O 0.33 1.25 -2.25; Si 1.57 -1.99 -1.24; Si -1.77 2.07 0.92; Y -2.75 -1.07 -1.10; O 0.44 -2.14 2.31; Y 2.33 1.71 1.36; O 2.46 1.84 -0.97; O -2.14 0.75 -2.33; O -2.15 -2.28 1.27; O 2.23 -0.14 2.57; Si 1.50 2.41 -2.15"}, "hops": [{"neighbours_at_the_top_Å": "O 2.30, O 2.35, O 2.58, O 2.62, O 2.69, O 2.70, O 2.91, O 3.08", "neighbours_there_Å": "O 2.34, O 2.43, O 2.46, O 2.47, O 2.64, O 2.66, O 2.78, O 2.92", "guest_moves_Å": 5.1, "film's_largest_move_Å": 0.6, "lesser_sites_passed": 1}, {"neighbours_at_the_top_Å": "O 2.30, O 2.31, O 2.42, O 2.42, O 2.60, O 3.18", "neighbours_there_Å": "O 2.41, O 2.42, O 2.47, O 2.51, O 2.54, O 2.62, O 2.65, O 2.86", "guest_moves_Å": 2.9, "film's_largest_move_Å": 0.9}, {"neighbours_at_the_top_Å": "O 2.41, O 2.43, O 2.52, O 2.53, O 2.54, O 2.62, O 2.64, O 2.98", "neighbours_there_Å": "O 2.41, O 2.44, O 2.53, O 2.57, O 2.58, O 2.63, O 2.64, O 3.05", "guest_moves_Å": 0.1, "film's_largest_move_Å": 1.5, "lesser_sites_passed": 1}, {"neighbours_at_the_top_Å": "O 2.27, O 2.46, O 2.47, O 2.53, O 2.57, O 2.68, O 3.17", "neighbours_there_Å": "O 2.28, O 2.38, O 2.47, O 2.50, O 2.54, O 2.64, O 2.77", "guest_moves_Å": 2.4, "film's_largest_move_Å": 1.6}, {"neighbours_at_the_top_Å": "O 2.25, O 2.33, O 2.38, O 2.40, O 2.42, O 2.81, O 2.89", "guest_moves_Å": 2.4, "film's_largest_move_Å": 1.3, "lesser_sites_passed": 1}], "film's_bonds_changed_at_the_end": {"broken": {"Y–O": 11}, "made": {"Y–O": 13}}, "lasting_change_in_the_film_eV": 0.0}}}, "run_times": ["further relaxations at one charge, in r²SCAN at the searches' cutoff, in our DFT code, 2 runs (111 atoms): 52 to 64 s each on one H100.", "a stretch of the search for hops, in r²SCAN at the searches' cutoff, in our DFT code, 4 runs (111 atoms): 292 to 1,852 s each on one H100.", "searches for saddles and their ends with a learned potential, and not DFT, 4 runs (111 atoms): 268 to 566 s each on one shared H100.", "saddles from proposed paths, in r²SCAN at the searches' cutoff, in our DFT code, 2 runs (111 atoms): 83 to 151 s each on one H100.", "single points in r²SCAN, with the search for lower states, in our DFT code, 7 runs (110 to 111 atoms): 165 to 609 s each on 8 vCPUs (AMD EPYC 9755).", "single points in r²SCAN, then r²SCAN+rVV10, then PBEsol, with the search for lower states, in our DFT code, 5 runs (111 atoms): 146 to 195 s each on 8 vCPUs (AMD EPYC 9755).", "single points in HSE06, then DD-PBE0, with the search for lower states, in our DFT code, 5 runs (111 atoms): 16 to 27 s each on one H100.", "relaxations of the film with the guest taken out, in r²SCAN at the searches' cutoff, in our DFT code, 2 runs (110 atoms): 312 to 458 s each on 4 vCPUs (AMD EPYC 9755).", "bands that could complete a lower chain, in r²SCAN at the searches' cutoff, in our DFT code (111 atoms): 26 s on one H100."]}